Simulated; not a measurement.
{"formula": "K2NaHoCl6", "space_group": "P2_1/c", "property": "relaxed structure and formation energy", "method": {"name": "r²SCAN+rVV10", "program": "our DFT code"}, "notes": ["A learned potential took the relaxation's first steps, and DFT finished it. No distortion of lower symmetry was looked for, except any that an order of spins or orbitals brings, so the crystal may be unstable against one.", "The hull is built from a list of measured and predicted phases of these elements, in the same method. Most of those were relaxed by a learned potential and then loosely by DFT, which in a few left the potential's cell as it was.", "A label such as Cl1 counts that element's sites, in the structure's order.", "The formation energy is relative to bcc K, bcc Na, hcp Ho (taken without spin, though weak 5d moments would lower that metal by about 20 meV per atom in r²SCAN with 4f frozen) and Cl₂ molecules.", "Ho is calculated as trivalent, with its 4f electrons held in the core, so their moment and levels are left out. Its PAW file is pslibrary's, regenerated with an added f projector that was set by agreement with VASP.", "Holding 4f in the core leaves false steps in formation energy from one lanthanide to the next. The energy above the hull mostly cancels these steps. A frozen 4f shell overstates the lanthanides' contraction. In our r²SCAN tests against measured cells, insulators' volumes were typically 2% too large with Pr or Nd and 1 to 2% too small with Dy to Tm, against 0.5% too large with Y, La or Lu.", "The gap in r²SCAN+rVV10 is usually too narrow, but the 4f levels that are left out, above all Pr's and Tb's, can really lie inside a wide gap, and make the real one narrower still."], "caution": "Some of these results are doubtful; see the notes after them.", "structure": {"cell": {"a": 7.079, "b": 7.51, "c": 12.379, "beta": 124.17}, "sites": [["K", "4e", 0.2231, 0.0758, 0.7491], ["Na", "2a", 0, 0, 0], ["Ho", "2d", 0.5, 0, 0.5], ["Cl", "4e", 0.1491, 0.1892, 0.4505], ["Cl", "4e", 0.2649, 0.7059, 0.4488], ["Cl", "4e", 0.3561, 0.0258, 0.255]], "relaxed_in": "r²SCAN+rVV10", "before_relaxation": {"source": "a calculated one from the Alexandria database", "space_group": "P2_1/c", "cell": {"a": 7.323, "b": 7.65, "c": 12.706, "beta": 124.54}, "sites": [["K", "4e", 0.2257, 0.0671, 0.7473], ["Na", "2a", 0, 0, 0], ["Ho", "2d", 0.5, 0, 0.5], ["Cl", "4e", 0.1616, 0.1931, 0.4512], ["Cl", "4e", 0.2585, 0.7147, 0.4468], ["Cl", "4e", 0.3583, 0.0292, 0.2584]]}}, "values": {"formation_energy_eV_per_atom": -2.479, "energy_above_hull_meV_per_atom": 9, "band_gap_eV": 6.12, "gap_is_direct": true, "least_direct_gap_eV": 6.12, "density_g_per_cm3": 2.92, "volume_Å3_per_atom": 27.22, "magnetic_order_without_4f_moments": "none", "dimensions_of_bonding": 3, "is_polar": false, "nearest_neighbours_Å": {"Ho–Cl": 2.61, "Na–Cl": 2.72, "K–Cl": 3.1}, "neighbours": {"K": "8 Cl at 3.10 to 3.58 Å [1 more Cl at 4.14 Å]", "Na": "6 Cl (2 at 2.72, 2 at 2.76 and 2 at 2.77 Å) [NaCl₆ octahedron]", "Ho": "6 Cl (2 at 2.61 and 4 at 2.62 Å) [HoCl₆ octahedron]", "Cl1": "1 Ho at 2.62 Å, 1 Na at 2.77 Å and 3 K (1 at 3.11, 1 at 3.33 and 1 at 3.53 Å)", "Cl2": "1 Ho at 2.62 Å, 1 Na at 2.76 Å and 3 K (1 at 3.14, 1 at 3.33 and 1 at 3.58 Å)", "Cl3": "1 Ho at 2.61 Å, 1 Na at 2.72 Å and 2 K at 3.10 and 3.12 Å"}, "lowest_mixture_of_other_formulas": [{"formula": "K2HoCl5", "space_group": "Pnma", "share_of_atoms": 0.8, "formation_energy_eV_per_atom": -2.573, "structure_is_from": "the Materials Project"}, {"formula": "NaCl", "space_group": "Fm-3m", "share_of_atoms": 0.2, "formation_energy_eV_per_atom": -2.147, "structure_is_from": "the Materials Project"}], "energy_above_that_mixture_meV_per_atom": 9}, "notes_on_the_results": {"notes": ["Through its 6 Cl, Na shares corners with 6 Ho. Through its 6 Cl, Ho shares corners with 6 Na. That count leaves out K.", "Learned potentials relaxed some other structures of this formula and put them higher, and DFT didn't calculate them, so one may still be lower. The nearest is in space group Fm-3m, and is estimated to lie about 50 meV per atom higher.", "The relaxed crystal is itself among the listed phases, one from Alexandria.", "No moments survive from a start with parallel spins.", "The band gap is direct, at the zone-boundary point k = (0.5, 0, 0). Here k is in the reciprocal axes of the conventional cell."], "on_the_method": {"known_error": "On compounds with a large volume per atom in our tests, it missed measured formation enthalpies by 0.06 eV per atom and volumes by 1.7% on average. Its competing phases and elements may have used any of our builds. Put on one zero, their energies agreed within 0.13 meV per atom in nine of ten, but about one magnetic run in fifty ended in another state."}}, "run_times": {"relaxation_and_ground_state": ["The learned potential PET-OMat, first guess at the structure, which DFT may not use (20 atoms): 8 s on 4 vCPUs (Intel Xeon).", "Our DFT code, r²SCAN+rVV10 single point, 2 runs (20 atoms): 14 s (72 k-points) and 15 s (24 k-points, spin-polarised) on 16 vCPUs (Intel Xeon).", "Our DFT code, r²SCAN+rVV10 relaxation (20 atoms, 24 k-points, 5 steps): 18 s on 16 vCPUs (Intel Xeon).", "Our DFT code, r²SCAN+rVV10 single point with band energies, 2 runs (20 atoms, 24 k-points): 11 s (bands at 54 k-points) and 15 s (bands at 36 k-points) on 16 vCPUs.", "Together these used 20 vCPU-minutes."]}}